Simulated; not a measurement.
{"formula": "CsBiGeS4", "space_group": "P2_1/c", "property": "relaxed structure and ground state", "method": {"name": "r²SCAN-L", "program": "VASP 6.6.1", "in_general": "The crystal is relaxed with density functional theory in VASP, a plane-wave PAW code, using r²SCAN-L, a meta-GGA functional that takes the density's Laplacian in place of the orbitals' kinetic energy, with spin. DFT starts from a learned potential's guess (PET-MAD or PET-OMat) where that lies near the starting structure, and from the starting structure too where the guess goes far. A few collinear magnetic orders are tried wherever a moment survives, and the relaxation keeps the starting symmetry unless such an order lowers it. All this is at 0 K, for perfectly ordered crystals, without zero-point energy, spin–orbit coupling, a Hubbard U or long-range dispersion forces. VASP gives the energies, forces and stresses, and our own optimiser moves the atoms and the cell, with the stress corrected for the finite cutoff. With moments it converges badly in VASP at these settings. In our tests on 16 small magnets a tenth of its runs failed, and only four crystals had a result after four or more hours on 16 CPUs. Four elements that it doesn't take here converged in it to energies that seem too low by over 0.1 eV per atom, and a compound could do the same.", "caveats": ["Spin–orbit coupling, which is left out, may narrow this gap. In our tests on 266 insulators with bismuth, pooled over methods from PBE and r²SCAN to hybrids and G₀W₀, it took 0.45 eV off the gap in the median, and up to 1.7.", "In our tests this functional took one or more elements, which it isn't run on, to energies that seem too low by over 0.1 eV per atom. A compound could do the same."]}, "values": {"volume_Å3_per_atom": 29.32, "density_g_per_cm3": 4.39, "formation_energy_eV_per_atom": -0.769, "band_gap_eV": 2.1, "least_direct_gap_eV": 2.19, "magnetic_order": "none"}, "structure": {"cell": {"a": 6.629, "b": 6.943, "c": 19.217, "beta": 111.86}, "sites": [["Cs", "4e", 0.2141, 0.2482, 0.4664], ["Bi", "4e", 0.3167, 0.6945, 0.2769], ["Ge", "4e", 0.1225, 0.226, 0.6624], ["S", "4e", 0.1501, 0.1664, 0.7803], ["S", "4e", 0.2258, 0.7482, 0.4079], ["S", "4e", 0.3019, 0.5168, 0.1394], ["S", "4e", 0.3008, 0.0128, 0.1504]], "relaxed_in": "r²SCAN-L", "starting_structure": "a measured one from the Crystallography Open Database", "before_relaxation": {"space_group": "P2_1/c", "cell": {"a": 6.547, "b": 6.928, "c": 18.888, "beta": 110.17}, "sites": [["Cs", "4e", 0.2272, 0.2452, 0.4649], ["Bi", "4e", 0.3212, 0.6867, 0.2776], ["Ge", "4e", 0.1243, 0.2187, 0.6595], ["S", "4e", 0.1519, 0.1623, 0.779], ["S", "4e", 0.2212, 0.7455, 0.409], ["S", "4e", 0.2991, 0.5276, 0.1351], ["S", "4e", 0.3047, 0.0183, 0.148]]}}, "measured": ["Measured at 153 K: a = 6.547 Å, b = 6.928 Å, c = 18.888 Å and β = 110.17° (Yao et al., Inorganic Chemistry, 2002; COD 4319065). The relaxed volume is 2.1% larger. In the measured cell, the relaxed fractional coordinates put every atom within 0.11 Å of its measured place."], "notes_on_the_results": {"notes": ["Relaxed CsBiGeS₄: space group P2_1/c, 28 atoms in the primitive cell, 29.32 Å³ per atom, 4.39 g/cm³", "Neighbours: Cs has 8 S at 3.49 to 3.79 Å [1 more S at 4.43 Å]. Bi has 7 S at 2.71 to 3.31 Å. Ge has 4 S at 2.20 to 2.24 Å [GeS₄ tetrahedron, angles 102 to 117°]. S1 has 1 Ge at 2.24 Å, 2 Bi at 2.75 and 3.03 Å and 1 Cs at 3.49 Å. S2 has 1 Ge at 2.21 Å, 1 Bi at 2.82 Å (Ge–S–Bi 89°) and 3 Cs (1 at 3.60 and 2 at 3.66 Å). S3 and S4 have 1 Ge at 2.20 to 2.22 Å, 2 Bi (1 at 2.71 to 2.89 and 1 at 3.26 to 3.31 Å) and 2 Cs at 3.64 to 3.79 Å. The shortest Bi–Ge distance is 3.50 Å.", "Formation energy: −0.769 eV per atom, from bcc Cs (space group Im-3m), rhombohedral Bi (space group R-3m), Ge (space group Fd-3m) and orthorhombic S₈ (space group Fddd).", "Magnetism: no moments survive from a start with parallel spins.", "Band gap (r²SCAN-L): 2.10 eV, indirect, from a point near k = (0.24, 0.17, 0.08) to the zone-boundary point k = (0.5, 0, −1). The least direct gap is 2.19 eV, at the zone-boundary point k = (0.5, 0, −1). Spin–orbit coupling, which is left out, may narrow this gap. In our tests on 266 insulators with bismuth, pooled over methods from PBE and r²SCAN to hybrids and G₀W₀, it took 0.45 eV off the gap in the median, and up to 1.7. Here k is in the reciprocal axes of the conventional cell."]}, "run_times": {"this_calculation": ["VASP, r²SCAN-L single point, 2 runs (28 atoms): 6.8 min (9 k-points, spin-polarised, light settings) and 9.1 min (32 k-points) on 16 vCPUs.", "The learned potential PET-OMat, finite-difference Hessian to precondition DFT's relaxation (28 atoms): 10 s on 4 vCPUs (Intel Xeon).", "VASP, r²SCAN-L relaxation (28 atoms, 9 k-points, 4 steps): 11 min on 16 vCPUs (Intel Xeon).", "VASP, r²SCAN-L single point with band energies (28 atoms, 12 k-points, bands at 83 k-points): 28 min on 16 vCPUs (Intel Xeon).", "Together these used 15 vCPU-hours."]}}